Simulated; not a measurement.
{"formula": "BaCa7Mg5", "space_group": "Imm2", "property": "Bader charges", "method": {"name": "r²SCAN, with Bader's analysis of the density", "program": "our DFT code", "known_error": "In our tests on over 100 crystals, our DFT code's and VASP's mean charges of an element differed by 0.01 e in the median, and by about 0.3 e at most, in perchlorates, where our DFT code's match a calculation with all the electrons."}, "notes": ["Sites are numbered by element in the order of the structure's list, and are given only where an element's atoms differ by 0.05 e or more.", "A Bader charge is not an oxidation state: in a salt it's usually smaller, and in an alloy it also counts how the atoms share the space.", "Our own script averages the atoms' charges, and gives any maximum of the density on a bond between two like atoms of a non-metal or metalloid to those atoms.", "Electrons between the atoms, as in an electride, count as an atom's unless the density has a maximum there."], "structure": {"cell": {"a": 6.732, "b": 11.679, "c": 11.919}, "sites": [["Ba", "2a", 0, 0, 0], ["Ca", "2a", 0, 0, 0.3361], ["Ca", "2a", 0, 0, 0.6464], ["Ca", "2b", 0, 0.5, 0.2603], ["Ca", "4d", 0, 0.3008, 0.4945], ["Ca", "4d", 0, 0.3463, 0.9801], ["Mg", "2b", 0, 0.5, 0.7146], ["Mg", "8e", 0.25, 0.2433, 0.2387]], "relaxed_in": "r²SCAN", "starting_structure": "a calculated one from the Alexandria database"}, "values": {"mean_charges_e": {"Ba": 0.95, "Ca": 0.95, "Mg": -1.51}, "charges_of_unlike_sites_e": {"Ca1": 1.11, "Ca2": 1.0, "Ca3": 0.35, "Ca4": 1.03, "Ca5": 1.05, "Mg1": -1.11, "Mg2": -1.62}, "mean_basin_volumes_Å3": {"Ba": 38.5, "Ca": 24.1, "Mg": 52.3}}, "ground_state": {"method": "r²SCAN", "program": "our DFT code", "energy_above_hull_meV_per_atom": 44, "magnetic_order": "none"}, "run_times": {"this_property": ["Our DFT code, r²SCAN single point with Bader charges (13 atoms, 180 k-points): 21 s on 16 vCPUs (AMD EPYC)."]}}